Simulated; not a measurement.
{"material": "ZnO with Be on 25% of the cation sites, as a (0001) film at +3% biaxial strain", "series": ["ZnO with n Be on cation sites, in a cell of 48 formula units, as a film at +3% strain: the number n changes", "ZnO with 12 Be on cation sites, in a cell of 48 formula units, as a film: the strain changes", "ZnO with 12 X on cation sites, in a cell of 48 formula units, as a film at +3% strain: the element X changes"], "method": "Plane-wave PAW DFT in our DFT code, with static nuclei, in a neutral periodic cell of 48 formula units, Zn36Be12O48. Structures were searched with the learned potential PET-MAD, which also proposed the steps, and relaxed on r²SCAN+rVV10's forces at the k-point (¼, ¼, ¼). Values in r²SCAN, PBEsol and LDA are each relaxed again in that functional, on its own lattice, and HSE06's are single points on the r²SCAN+rVV10 structures. Energies, gaps and charges are taken on four k-points that include Γ, after a search for lower electronic states, which also tries spin in the main method, and in the others if the gap is narrow. A gap is between the last filled and the first empty level there, a defect's included. The smooth cutoff is centred at 570 eV, or 510 eV in HSE06. The film is a bulk cell with no surfaces, whose plane is held at this strain from the same composition's stress-free wurtzite phase (positive is tensile). Its height is free. The cations are in one fixed quasi-random arrangement. Coordinations are Hoppe's effective ones, with their weighted bond lengths. The dopants' and vacancies' sites aren't searched again in the reversed state, so it can differ in energy. Uniform reversal is a climbing elastic band on which the columns of atoms along c are held in step. The atoms are otherwise free. A barrier is its top over the starting state. That top wasn't tested for a second unstable direction, so a lower way may lie beside it. The polarisation is half the charge that a reversal moves along c, by Berry phases. Those phases, and the images' and the reversed state's energies, are at (¼, ¼, ¼). The steepest slope is the field along c at which the band's own path would run downhill throughout. Nothing is relaxed in a field, so it only estimates the intrinsic coercive field. Real films switch by nuclei and moving walls, at lower fields. The free path holds no atoms, and its barrier depends on the cell's size. It was searched with PET-MAD, on which its way between the saddles rests. The other methods have only the saddle that is highest in the main one.", "known_errors": ["The checks against measurements give mean differences, for r²SCAN+rVV10 unless another method is named. Our marks were set beforehand. A value's is in brackets, and changes between compositions or stresses have to be within 50% of their size, with 80% going the right way.", "The polarisation, against the remanent one of AlScN, AlBN, AlYN, AlGdN, GaScN and ZnMgO films: 7% off on 15 values (mark 10%); the changes are 37% off; 6 of 6 go the right way. This met our marks.", "The steepest slope of a uniform reversal's energy against its polarisation, in stress-free cells, against alloy films' coercive fields: 4.0 times as large on 9 values (mark 50%). This missed our marks. In clamped AlScN it's 6 times. Films switch by nuclei and moving walls.", "That slope's relative changes, against those of coercive fields: the changes are 39% off; 12 of 14 go the right way. This met our marks.", "Barriers have no measured values. Other dopants weren't checked, nor the effects of vacancies.", "VASP's r²SCAN+rVV10 differs by 1% on 6 barriers (of 228 meV per formula unit on average).", "In undoped crystals, on 24 barriers (of 409 meV per formula unit on average), the differences from the RPA are 3% for r²SCAN+rVV10, 4% for r²SCAN, 8% for PBEsol, 4% for LDA and 2% for HSE06.", "The free path is searched twice, the second time harder, and the lower sound one is kept. ", "Our DFT code warns that the Berry phases' mesh is coarse, but 2×2×4 k-points changed 7 polarisations by 0.2% at most.", "Another quasi-random arrangement of the dopants changed 12 uniform barriers by 4% on average, and 19 meV per formula unit at most."], "starting_state": {"r²SCAN+rVV10": {"a_A": 3.181, "c_A": 4.832, "c_over_a": 1.519, "mean_u": 0.3935, "least_and_most_buckling_of_a_column_A": [0.42, 0.77], "volume_per_cation_site_A3": 21.18, "by_element": {"Zn": {"coordination": 4.0, "bond_A": 1.981, "bader_charge_e": 1.29}, "Be": {"coordination": 3.9, "bond_A": 1.705, "bader_charge_e": 1.77}, "O": {"coordination": 3.4, "bond_A": 1.866, "bader_charge_e": -1.41}}, "mean_stress_in_the_plane_GPa": 7.3}, "gap_eV": {"r²SCAN+rVV10": 2.07, "HSE06": 3.38}}, "uniform_reversal": {"by the layered hexagonal structure": {"motion": "Each buckled layer flattens, and buckles the other way.", "barrier_meV_per_formula_unit": {"r²SCAN+rVV10": 156.7, "r²SCAN": 152.0, "PBEsol": 157.8, "LDA": 172.5, "HSE06": 166.8}, "polarisation_uC_per_cm2": {"r²SCAN+rVV10": 80.4, "r²SCAN": 80.5, "PBEsol": 81.2, "LDA": 83.1}, "steepest_slope_as_a_field_there_and_back_MV_per_cm": {"r²SCAN+rVV10": [22.5, 24.2], "r²SCAN": [22.0, 23.6], "PBEsol": [22.2, 23.7], "LDA": [24.7, 26.1]}, "reversed_state's_energy_meV_per_formula_unit": {"r²SCAN+rVV10": -2.9, "r²SCAN": -3.5, "PBEsol": -2.5, "LDA": -2.4}, "r²SCAN+rVV10": {"anions'_mean_travel_against_the_cations_A": 1.029, "effective_charge_of_an_anion_over_that_travel_e": -2.07, "images": {"charge_switched_uC_per_cm2": [0.0, 3.9, 12.8, 26.6, 43.1, 62.0, 83.0, 102.0, 119.8, 135.7, 149.0, 157.3, 160.8], "energy_meV_per_formula_unit": [0.0, 4.7, 24.7, 64.4, 109.7, 143.9, 156.8, 144.2, 108.3, 60.6, 20.3, 1.4, -2.9], "largest_force_left_eV_per_A": 0.04}}, "top": {"r²SCAN+rVV10": {"a_A": 3.181, "c_A": 4.703, "c_over_a": 1.478, "mean_u": 0.5035, "least_and_most_buckling_of_a_column_A": [-0.03, 0.0], "volume_per_cation_site_A3": 20.61, "by_element": {"Zn": {"coordination": 3.8, "bond_A": 1.961, "bader_charge_e": 1.31}, "Be": {"coordination": 3.0, "bond_A": 1.604, "bader_charge_e": 1.76}, "O": {"coordination": 2.7, "bond_A": 1.784, "bader_charge_e": -1.42}}, "mean_stress_in_the_plane_GPa": -1.5}, "gap_eV": {"r²SCAN+rVV10": 2.18, "HSE06": 3.47}}}}, "lowest_free_path_found": {"search": "PET-MAD relaxed 10 paths, towards 1 reversed state. The one that was kept, by its r²SCAN+rVV10 top, began as the route by the layered hexagonal structure, taken by single columns. It has 15 high summits in PET-MAD, of which r²SCAN+rVV10 refined 3.", "barrier_meV_per_formula_unit": {"r²SCAN+rVV10": 44.9, "r²SCAN": 40.1, "PBEsol": 41.8, "LDA": 48.3, "HSE06": 35.9}, "r²SCAN+rVV10": {"barrier_eV_per_cell": 2.16, "barrier_over_the_lowest_uniform_one": 0.29, "columns_at_the_top": {"under a fifth of the way": 11, "on their way": 1, "over four fifths of the way": 12}}, "top": {"r²SCAN+rVV10": {"a_A": 3.181, "c_A": 4.899, "c_over_a": 1.54, "mean_u": 0.5061, "least_and_most_buckling_of_a_column_A": [-0.7, 0.81], "volume_per_cation_site_A3": 21.47, "by_element": {"Zn": {"coordination": 4.0, "bond_A": 1.979, "bader_charge_e": 1.29}, "Be": {"coordination": 3.8, "bond_A": 1.679, "bader_charge_e": 1.76}, "O": {"coordination": 3.3, "bond_A": 1.851, "bader_charge_e": -1.41}}, "mean_stress_in_the_plane_GPa": 5.8}, "gap_eV": {"r²SCAN+rVV10": 1.99, "HSE06": 3.3}}}, "changes": {"from": "ZnO with Be on 25% of the cation sites, as a (0001) film at 0% biaxial strain", "the barrier to uniform reversal by the layered hexagonal structure, in meV per formula unit": {"r²SCAN+rVV10": -79.0, "r²SCAN": -72.1, "PBEsol": -73.8, "LDA": -85.0, "HSE06": -65.9, "methods_agree_on_the_sign": "yes"}, "the barrier on the lowest free path found, in meV per formula unit": {"r²SCAN+rVV10": -7.5, "r²SCAN": -6.3, "PBEsol": -5.1, "LDA": -6.0, "HSE06": -3.0, "methods_agree_on_the_sign": "yes"}, "the polarisation that reverses by the layered hexagonal structure, in μC/cm²": {"r²SCAN+rVV10": -12.2, "r²SCAN": -11.5, "PBEsol": -11.6, "LDA": -12.3, "methods_agree_on_the_sign": "yes"}}, "r²SCAN+rVV10_structure_at_the_top_by_the_layered_hexagonal_structure": {"cell_A": [[9.544, 0.0, 0.0], [0.0, 11.02, 0.0], [0.0, 0.0, 9.407]], "fractional_positions": {"Zn": "0.0004 0.9882 0.9705; 0.1822 0.2434 0.9804; 0.9914 0.1730 0.2164; 0.1647 0.4275 0.2107; 0.0126 0.9951 0.4736; 0.1794 0.2500 0.4657; 0.0102 0.1641 0.7294; 0.1846 0.4182 0.7312; 0.0018 0.5166 0.9653; 0.0020 0.6698 0.2243; 0.1707 0.9046 0.2076; 0.0112 0.5003 0.4769; 0.1877 0.7482 0.4682; 0.0142 0.6783 0.7167; 0.1911 0.9154 0.7344; 0.3370 0.1574 0.2232; 0.5036 0.4261 0.2224; 0.4812 0.2530 0.4663; 0.3434 0.5045 0.9742; 0.4911 0.7621 0.9629; 0.5041 0.8959 0.2221; 0.4862 0.7450 0.4800; 0.4817 0.9208 0.7185; 0.8224 0.2472 0.9644; 0.6731 0.1745 0.2351; 0.6538 0.0020 0.4749; 0.8359 0.2547 0.4839; 0.6417 0.1787 0.7178; 0.8296 0.4201 0.7267; 0.6511 0.4880 0.9652; 0.8265 0.7560 0.9694; 0.8241 0.9104 0.2238; 0.6529 0.4940 0.4790; 0.8285 0.7469 0.4761; 0.6533 0.6558 0.7276; 0.8246 0.9209 0.7205", "Be": "0.1775 0.7570 0.9744; 0.3551 0.0080 0.9854; 0.4984 0.2360 0.9899; 0.3318 0.9952 0.4581; 0.3347 0.1750 0.7279; 0.4831 0.4153 0.7239; 0.3426 0.6623 0.2115; 0.3331 0.4989 0.4664; 0.3378 0.6609 0.7315; 0.6523 0.0098 0.9706; 0.8301 0.4290 0.2181; 0.6643 0.6556 0.2172", "O": "0.9994 0.9943 0.2137; 0.1694 0.2545 0.2269; 0.0036 0.1676 0.4695; 0.1927 0.4246 0.4749; 0.0077 0.9894 0.7332; 0.1896 0.2427 0.7228; 0.0019 0.1643 0.9797; 0.1668 0.4166 0.9703; 0.9772 0.4941 0.2214; 0.1985 0.7343 0.2366; 0.0051 0.6737 0.4578; 0.1931 0.9233 0.4751; 0.0096 0.5046 0.7231; 0.1985 0.7394 0.7100; 0.0242 0.6946 0.9865; 0.1885 0.9036 0.9697; 0.3405 0.9885 0.1903; 0.4994 0.2550 0.2425; 0.3316 0.1350 0.4625; 0.4715 0.4266 0.4601; 0.3365 0.0348 0.7594; 0.4644 0.2684 0.7140; 0.3585 0.1579 0.9928; 0.4962 0.3804 0.9898; 0.3349 0.5211 0.2006; 0.5061 0.7182 0.2198; 0.3364 0.6356 0.4764; 0.4701 0.9187 0.4712; 0.3579 0.5123 0.7456; 0.4735 0.7453 0.7258; 0.3146 0.6810 0.9723; 0.5066 0.9379 0.9720; 0.6590 0.0032 0.2463; 0.8290 0.2835 0.2177; 0.6610 0.1772 0.4818; 0.8336 0.4253 0.4958; 0.6540 0.0044 0.7034; 0.8309 0.2422 0.7341; 0.6414 0.1569 0.9730; 0.8344 0.4227 0.9535; 0.6874 0.5111 0.2233; 0.8039 0.7356 0.2115; 0.6601 0.6657 0.4968; 0.8345 0.9182 0.4731; 0.6322 0.4757 0.7234; 0.8329 0.7460 0.7367; 0.6552 0.6614 0.9528; 0.7981 0.9360 0.9740"}}, "run_times": ["one route's r²SCAN+rVV10 relaxations and elastic bands in our DFT code, with starts and steps from PET-MAD (96 atoms): 573 s on 8 vCPUs (Intel Xeon 6975P-C).", "a search for paths with PET-MAD, and its r²SCAN+rVV10 saddles in our DFT code, 2 runs (96 atoms): 2,322 to 6,263 s each on 16 vCPUs (AMD EPYC 9755).", "r²SCAN+rVV10 single points in our DFT code, with a search for lower electronic states and Bader charges (96 atoms): 366 s on 8 vCPUs (AMD EPYC 9755).", "the phases, bands and saddle relaxed again in r²SCAN, in our DFT code, with steps from PET-MAD (96 atoms): 1,033 s on 8 vCPUs (AMD EPYC 9755).", "r²SCAN single points in our DFT code, with a search for lower electronic states (96 atoms): 95 s on 8 vCPUs (AMD EPYC 9755).", "the phases, bands and saddle relaxed again in PBEsol, in our DFT code, with steps from PET-MAD (96 atoms): 580 s on 8 vCPUs (AMD EPYC 9755).", "PBEsol single points in our DFT code, with a search for lower electronic states (96 atoms): 61 s on 8 vCPUs (AMD EPYC 9755).", "the phases, bands and saddle relaxed again in LDA, in our DFT code, with steps from PET-MAD (96 atoms): 348 s on 8 vCPUs (AMD EPYC 9755).", "LDA single points in our DFT code, with a search for lower electronic states (96 atoms): 84 s on 8 vCPUs (AMD EPYC 9755).", "HSE06 single points in our DFT code, with a search for lower electronic states (96 atoms): 29 s on one H100.", "r²SCAN+rVV10 single points in our DFT code, with a search for lower electronic states and Berry phases (96 atoms): 169 s on 8 vCPUs (AMD EPYC 9755).", "r²SCAN single points in our DFT code, with a search for lower electronic states and Berry phases (96 atoms): 206 s on 8 vCPUs (AMD EPYC 9755).", "PBEsol single points in our DFT code, with a search for lower electronic states and Berry phases (96 atoms): 169 s on 8 vCPUs (AMD EPYC 9755).", "LDA single points in our DFT code, with a search for lower electronic states and Berry phases (96 atoms): 120 s on 8 vCPUs (AMD EPYC 9755)."]}